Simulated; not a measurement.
{"formula": "InGa3As4", "space_group": "P-43m", "property": "point defect", "of": {"defect": "V on Ga's site"}, "method": {"name": "r²SCAN+rVV10 supercell at one k-point, searched from several starting structures in PBEsol, corrected for its size, and set against HSE06's band edges", "program": "VASP 6.6.1, with our DFT code for the band edges and the permittivity, and pydefect 0.10.1 for the correction", "known_error": "Twenty-nine levels of Ti to Cu, nearly all in tetrahedral semiconductors, were 0.2 eV from measured ones on average, but both in gaps of over 3.5 eV were 0.8 too high; formation energies were 0.5 eV off for Schottky and Frenkel pairs, nearly all in halides, and a like calculation of neutral oxygen vacancies was 0.8 eV off."}, "notes": ["Charges from +2 to −4 were calculated, in a supercell of 48 atoms whose images lie 10.0 Å apart. There, at one mean-value k-point, away from Γ, VASP relaxed 30 defect structures with PBEsol, and then, with r²SCAN+rVV10, the best at each charge that the defect held. A relaxation stops, often at its first step in the second functional, once it is predicted to gain under 4 meV more in the first or 8 meV in the second, and that gain is counted. One that runs out of steps may have up to 50 meV left. The size correction (after Kumagai and Oba) uses a static permittivity of 14.3.", "Where V has a partly filled d or f shell, its levels are less sure, since r²SCAN misplaces such a shell.", "Only the nearest neighbours are listed, so longer bonds may be left out."], "caution": "Some of these results are doubtful; see the notes after them.", "values": {"host_band_gap_eV": 1.0, "stable_charges": [0], "transition_levels": [], "formation_energy_with_fermi_level_at_valence_band_top_eV": {"+2": 2.15, "+1": 1.49, "0": 1.32, "-1": 2.43}, "formation_energy_with_fermi_level_in_mid_gap_eV": 1.32, "growth_for_these_energies": {"favours_the_defect": "most", "chemical_potentials_from_elements_at_0_K_eV": {"V": -0.62, "Ga": -0.16}, "in_equilibrium_with": ["the phases into which the crystal would decompose, in its place", "solid InAs from the Materials Project", "solid VAs from the Materials Project"]}, "unpaired_electrons": {"0": 2}}, "structure": {"cell": {"a": 5.757}, "sites": [["In", "1a", 0, 0, 0], ["Ga", "3c", 0, 0.5, 0.5], ["As", "4e", 0.2596, 0.2596, 0.2596]], "relaxed_in": "r²SCAN+rVV10", "starting_structure": "an ordered model of a disordered alloy, made by putting other elements into a structure from the Materials Project or the Crystallography Open Database and relaxing it with the learned potential PET-OMat"}, "ground_state": {"method": "r²SCAN+rVV10", "program": "our DFT code", "energy_above_hull_meV_per_atom": 20, "magnetic_order": "none"}, "notes_on_the_results": {"notes": ["Aligned by the mean electrostatic potential, HSE06's valence-band top lies 0.15 eV below r²SCAN+rVV10's, and its conduction-band bottom 0.24 eV above r²SCAN+rVV10's, whose gap is 0.61 eV with the supercell's settings. Unless it is said below, a deep level stays put while those edges move, so its depth changes by that edge's shift.", "The defect is neutral at every Fermi level, with no level in the gap. No positive state was found to be stable in the gap (though the crossing (+1/0) lies only 0.17 eV inside the valence band). No negative state was found to be stable in the gap (though the crossing (0/−1) lies only 0.10 eV inside the conduction band).", "At a charge of 0, with two unpaired electrons and 88% of the atoms' spin on one V, it has 4 As at 2.47 Å, where Ga had 4 As at 2.46 Å.", "These energies put the crystal 20 meV per atom above its competing phases of other formulas, which is within the functional's error, so it is taken as level with them, which narrows the chemical potentials' range or fixes them.", "These numbers aren't settled, and are only for information. With the Fermi level at the valence-band top, the formation energy came out at 10.16 eV at a charge of −4.", "With the Fermi level at the valence-band top, the formation energy is 4.38 eV at a charge of −2 and 6.64 eV at −3. By these runs those charges are never stable, and in a larger cell the defect may not keep them.", "The remaining notes are on the crystal's structure and ground state.", "At its size, the gap in r²SCAN+rVV10 is typically 20 to 40% too narrow, by our tests, and can be under half the real one."]}, "run_times": {"this_property": ["Our DFT code, r²SCAN single point, 2 runs (8 atoms): 5 s (54 k-points) and 7 s (256 k-points) on 4 vCPUs (AMD EPYC).", "Our DFT code, r²SCAN single point with band energies, 3 runs (8 atoms): from 5 s (128 k-points, bands at 2 k-points) to 11 s (128 k-points, bands at 48 k-points) on 4 vCPUs (AMD EPYC), summing to 21 s.", "Our DFT code, HSE06 single point with band energies (8 atoms, 5×5×5 k-mesh, bands at 1 k-point): 36 s on 16 vCPUs (AMD EPYC).", "Our DFT code, r²SCAN DFPT Γ-point phonons, permittivity and Born charges with their ground state (8 atoms, 256 k-points, 256-point k-mesh for the density and further k-points of its own for the field's response): 33 s on 16 vCPUs (AMD EPYC).", "pydefect, finite-size charge corrections, 31 runs: 2 to 3 s each on 4 vCPUs, summing to 73 s.", "Its runs, timed or not, include those on the perfect crystal, and any on an element, but not those behind its hull of competing phases."]}}